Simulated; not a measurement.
{"formula": "Bi2O2(SeO3)", "space_group": "Aem2", "property": "core-level shift in X-ray photoemission", "of": {"line": "Se 3d", "reference": "2H-NbSe₂, in space group 194"}, "method": {"name": "r²SCAN without spin–orbit coupling, with a core electron taken out of one atom in a supercell of 96 atoms, and the valence electrons relaxed (ΔSCF). Our own script subtracts the reference crystal's result", "program": "VASP 6.6.1, with our DFT code and pydefect 0.10.1 for a charged supercell's images", "known_error": "In our tests on 16 lines of oxides with a gap, 11 shifts were 0.4 to 1.5 eV above the measured ones, by 1.1 on average, and the others, which were Ti's and those of the narrow-gap Bi₂O₂Se, were up to 0.8 below them."}, "notes": ["The hole leaves the supercell charged. The screening part includes a correction of +0.37 eV for its periodic images, with the electrons' permittivity of 4.5 to 5.1 that our DFT code gives in r²SCAN.", "Where Se is bonded to oxygen or fluorine, as here, its line is less sure than usual. In our tests on oxides, a second code's shifts differed from VASP's by 0.3 to 0.5 eV.", "Counted from the valence band's top, as the known error's measurements of such crystals are too, a shift tells as much of that top as of the atom's charge. Counted from the Fermi level, as most spectra are, the line would lie higher by up to that top's real distance from the conduction band. The top is r²SCAN's, whose error differs between kinds of state, so a small shift between two crystals with unlike tops may be the functional's.", "A positive shift is a higher binding energy than the reference's. The initial-state part is from the level's depth in the ground state, and the screening part is positive where the hole is screened less well than in the reference. Satellites, vibrations and surfaces are left out.", "The level's depth is from the crystal's own cell, and the screening part from two runs of the supercell with the same settings, with the hole and without. There the hole's atom is a species of its own, and the others may have softer PAW files.", "The reference was calculated at its measured structure.", "The remaining notes are on the crystal's structure and ground state.", "Without spin–orbit coupling, a wide gap in r²SCAN+rVV10 of an oxide of Bi is typically within about 10% of the measured edge of absorption.", "With spin–orbit coupling a gap in r²SCAN+rVV10 is usually too narrow, so it needn't be nearer the real one than the gap without."], "caution": "The crystal's structure or ground state is in some doubt; see the notes after the results.", "values": {"binding_energy_from_the_valence_band_top_eV": 56.66, "binding_energy_shift_eV": 3.56, "initial_state_part_eV": 2.07, "screening_part_eV": 1.48, "counted_from": "the valence band's top", "reference_counted_from": "the Fermi level"}, "structure": {"cell": {"a": 11.324, "b": 16.244, "c": 5.475}, "sites": [["Bi", "4c", 0.1193, 0.25, 0], ["Bi", "4c", 0.379, 0.25, 0.4682], ["Bi", "8d", 0.1113, 0.0851, 0.4653], ["Se", "8d", 0.3599, 0.0852, 0.9533], ["O", "4a", 0, 0, 0.2499], ["O", "4c", 0.2045, 0.25, 0.3635], ["O", "8d", 0.0109, 0.1625, 0.1958], ["O", "8d", 0.2301, 0.0548, 0.0796], ["O", "8d", 0.3029, 0.1565, 0.7525], ["O", "8d", 0.4221, 0.1452, 0.1732]], "relaxed_in": "r²SCAN+rVV10", "starting_structure": "a measured one from the Crystallography Open Database"}, "ground_state": {"method": "r²SCAN+rVV10", "program": "our DFT code", "energy_above_hull_meV_per_atom": 0, "magnetic_order": "none"}, "notes_on_the_results": {"notes": ["The remaining notes are on the crystal's structure and ground state.", "The ground state's band edges weren't searched for again with spin–orbit coupling, so its gap with that may be too wide."]}, "run_times": {"this_property": ["Our DFT code, r²SCAN DFPT permittivity and Born charges with their ground state (32 atoms, 24 k-points, further k-points of its own for the field's response): 43 s on 16 vCPUs (AMD EPYC).", "pydefect, image-charge correction: 2 s on 4 vCPUs (Intel Xeon).", "Its runs, timed or not, include those on its reference."]}}